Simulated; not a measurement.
{"formula": "Pt5As", "space_group": "C2/m", "property": "optical response and colour of a metal", "method": {"name": "r²SCAN", "program": "dft", "known_error": "In our tests on 21 metals, its reflectance near 633 nm missed the measured one by 4 percentage points in the median, but by 19 to 28 in copper, TiN and AuAl₂, and in an earlier test by 38 in VN."}, "notes": ["The spectrum is that of independent particles, without local fields or spin–orbit coupling. The free electrons' damping isn't calculated, but taken as 0.1 eV. The transitions between bands are smeared by 0.1 eV, and their lifetimes, which would smooth peaks and dips, are left out.", "A reflectance is a flat surface's at normal incidence, and the colour is that of its mirror reflection in daylight. They and ε are means over polarisations. The film is free-standing and has that mean ε, and the sunlight is AM1.5G. The sphere is far smaller than the wavelength, and a value for a range is a mean over photon energy.", "The lowest plasmon is taken as the first energy at which ε₁ rises through zero with an ε₂ under 2, or under 5 if that zero is sharp. The strongest peak of energy loss can lie far higher. Over 8 eV ε₁ often grazes zero, so the plasmon can be many eV wide, and another zero could have counted. Its energy hasn't been tested against measurement."], "structure": {"cell": {"a": 5.6, "b": 7.672, "c": 8.723, "beta": 96.65}, "sites": [["Pt", "4g", 0, 0.1841, 0], ["Pt", "4i", 0.2576, 0, 0.5087], ["Pt", "4i", 0.36, 0, 0.855], ["Pt", "8j", 0.0362, 0.2379, 0.6751], ["As", "4i", 0.2236, 0, 0.2114]], "relaxed_in": "r²SCAN", "starting_structure": "a calculated one from the Alexandria database"}, "values": {"unscreened_plasma_energy_of_free_electrons_eV": 3.4, "least_unscreened_plasma_energy_over_polarisations_eV": 3.15, "polarisation_of_plasmon_and_onset": "in the direction in which the crystal conducts best", "lowest_plasmon_eV": 23.16, "interband_onset_eV": null, "reflectance_percent": {"450 nm": 55, "550 nm": 60, "633 nm": 63, "650 nm": 63}, "permittivity_at_633_nm": {"ε1": -7.0, "ε2": 25}, "interband_ε2": {"0.5 eV": 114, "0.75 eV": 71, "1 eV": 59, "1.25 eV": 44, "1.5 eV": 34, "2 eV": 24, "3 eV": 14, "5 eV": 8.0}, "plasmonic_quality_−ε1/ε2_at_633_nm": 0.28, "colour_CIELAB": {"L*": 82, "a*": 1, "b*": 4, "C*": 4}, "sunlight_absorbed_by_an_opaque_piece_percent": 35, "daylight_through_a_10_nm_film_percent": 20, "width_of_hyperbolic_range_eV": 0.0, "absorption_of_a_small_sphere_in_water_um2_per_um3": {"400 to 700 nm": 14, "700 to 1350 nm": 3.7}, "mean_interband_ε2_from_800_to_2500_nm": 60}, "ground_state": {"method": "r²SCAN", "program": "dft", "energy_above_hull_meV_per_atom": 74, "magnetic_order": "none"}, "notes_on_the_results": {"notes": ["The free electrons' plasma energy is 3.40 eV (3.6 at 32° from c, 3.4 along b and 3.2 at 38° from a). The plasmon is given for light polarised in the direction in which the crystal conducts best. That polarisation's ε₁ first rises through zero at 5.36 eV, but with an ε₂ of 7.0 that is too damped to count as a plasmon. The lowest zero that is sharp, or has little loss, is the plasmon at 23.16 eV.", "For light polarised in the direction in which the crystal conducts best, the ε₂ of the transitions between bands is already over 1 at 0.3 eV, the lowest energy that is looked at, so no onset is given. A clear window, in which it stays under 1 just above the plasmon, is looked for only where the plasmon lies under 5 eV.", "At 633 nm, depending on the polarisation, the reflectance runs from 62 to 64%, a contrast of 2 points.", "The absorption of a small sphere of it in water has no strong, clear peak between 0.5 and 5 eV, but rises to 59 μm² per μm³ by 5 eV. The sphere's plasmon needs ε₁ near −3.5 and a small ε₂.", "From 5.34 eV to 6.49 eV, ε₁ is negative for one polarisation and positive for another, and that is the widest of several such stretches. But to count as hyperbolic it has to be larger in size than ε₂ in both, and no such range is 0.05 eV wide. Within that stretch it comes nearest at 5.67 eV, where ε is −0.82 + 7.4i at 32° from a and 0.75 + 6.8i at 26° from c."]}, "run_times": {"this_property": ["r²SCAN single point with independent-particle optics (12 atoms, 324 k-points, 214 bands, k·p interpolation between the k-points): 90 s on 16 vCPUs (Intel Xeon)."]}}